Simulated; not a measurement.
{"formula": "Ti4InAsN2", "space_group": "P-6m2", "property": "plasma frequency and Fermi velocity", "method": {"name": "r²SCAN", "program": "The DFT code and BoltzTraP2 26.3.1", "known_error": "In our tests on 28 metals, its plasma frequencies missed the measured ones by 13% in the median and were mostly too high, most of all in the magnets Fe and FeSn, at 1.7 and 2.6 times the measured."}, "notes": ["BoltzTraP2 interpolated the bands from 192 irreducible k-points. The sums over the Fermi surface are at 300 K, without spin–orbit coupling. The plasma frequency is Drude's, unscreened. All electrons are taken to have one mean free path λ, which isn't calculated. Correlations that make electrons heavier are left out."], "values": {"plasma_frequency_eV": 2.82, "rms_fermi_velocity_1e5_m_per_s": 2.98, "resistivity_times_mean_free_path_1e-16_ohm_m2": 21.5, "lowest_plasma_frequency_eV": 2.76, "highest_plasma_frequency_eV": 2.84, "resistivity_times_mean_free_path_along_best_axis_1e-16_ohm_m2": 19.9, "resistivity_times_mean_free_path_along_worst_axis_1e-16_ohm_m2": 25.3}, "structure": {"cell": {"a": 3.139, "c": 12.766}, "sites": [["Ti", "2g", 0, 0, 0.3562], ["Ti", "2h", "1/3", "2/3", 0.1862], ["In", "1a", 0, 0, 0], ["As", "1d", "1/3", "2/3", 0.5], ["N", "2i", "2/3", "1/3", 0.2683]], "relaxed_in": "r²SCAN", "starting_structure": "a calculated one from the Open Quantum Materials Database"}, "ground_state": {"method": "r²SCAN", "program": "dft", "energy_above_hull_meV_per_atom": 48, "magnetic_order": "none"}, "notes_on_the_results": {"notes": ["The plasma frequency is 2.84 eV in the ab plane and 2.76 along c, with a root mean square of 2.82. On their own k-mesh, these sums have 0.47 states per eV and atom at the Fermi level.", "The resistivity times λ is 19.9 × 10⁻¹⁶ Ω m² in the ab plane and 25.3 along c, with a harmonic mean of 21.5."]}, "run_times": {"this_property": ["r²SCAN single point with band energies, 2 runs (8 atoms, 441 k-points): 17 s (bands at 81 k-points) and 28 s (bands at 192 k-points) on 4 vCPUs (AMD EPYC).", "r²SCAN single point with band energies (8 atoms, 441 k-points, bands at 320 k-points): 11 s on 16 vCPUs (AMD EPYC).", "BoltzTraP2, band interpolation and Boltzmann transport, 2 runs (8 atoms, 8 bands): 4 s (81 irreducible k-points) and 5 s (192 irreducible k-points) on 4 vCPUs (Intel Xeon).", "Together these used 6.5 vCPU-minutes."]}}